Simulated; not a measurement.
{"formula": "YSc2Fe", "space_group": "P4/mmm", "property": "orbital make-up of the electronic states", "method": {"name": "r²SCAN, with Löwdin's projections of the states", "program": "our DFT code", "known_error": "In our tests on 61 crystals, our DFT code and VASP agreed within 0.05 eV on a centre and 1 point on a share nine times in ten, but another choice of orbitals often changes a share by 10 to 60% of itself, and typically moves a centre by 0.1 eV, or by 0.3 for an early metal's d and 0.7 for a metal's p."}, "notes": ["Our DFT code projects the states on free atoms' orbitals, made orthogonal by Löwdin's method, and our own script averages over energy, so counts and shares are approximate.", "A shell's centre is the mean energy of the middle 80% of its filled states, over all its element's atoms, and its marks are the means around their 10% and 90% points. Its count includes its share of the bonds, so a formally empty shell has one too.", "Energies are from the Fermi level, and states are counted down to −12 eV, or −17 for Y 4d and Sc 3d. A shell may have gaps between its marks, so its centre is a mean and needn't be a level. Weight in a distant band can pull a mark far out, and the centre too.", "Densities of states are of both spins, and are converged to about 5%, except beside narrow peaks and in dips. Those at the Fermi level are averaged over about 0.1 eV, so beside a steep edge they take in its tail.", "The rest of the states lies in shells that aren't named, such as most elements' outer s, or in no orbital, as between the atoms. Most metals' empty p shells aren't projected on, so their neighbours' counts and shares take in part of that weight.", "The d shells of Y and Sc are wide enough to take in part of the neighbours' states, so their weight in the filled states and at the Fermi level can be too high.", "The remaining notes are on the crystal's structure and ground state.", "r²SCAN puts the magnetic metals Cr, Fe and Co too low in energy beside many of their compounds, so one that has been made can seem unstable, most of all where that element is among its competing phases.", "r²SCAN can give a metal moments that are too large, or that the real one lacks, and can choose the wrong order."], "structure": {"cell": {"a": 3.281, "c": 8.442}, "sites": [["Y", "1a", 0, 0, 0], ["Sc", "2h", 0.5, 0.5, 0.3205], ["Fe", "1b", 0, 0, 0.5]], "relaxed_in": "r²SCAN", "starting_structure": "a calculated one from the Alexandria database"}, "values": {"filled_shells": {"Y 4d": {"electrons_per_atom": 2.2, "centre_eV": -0.96, "lower_mark_eV": -2.3, "upper_mark_eV": -0.2}, "Sc 3d": {"electrons_per_atom": 1.8, "centre_eV": -1.26, "lower_mark_eV": -2.8, "upper_mark_eV": -0.2}, "Fe 3d": {"electrons_per_atom": 6.9, "centre_eV": -1.85, "lower_mark_eV": -2.9, "upper_mark_eV": -0.3}}, "states_at_the_fermi_level_per_eV_per_atom": 1.23, "mean_states_per_eV_per_atom_in_ranges_from_the_fermi_level": {"−1.5 to 0 eV": 1.23, "−0.3 to 0 eV": 1.46, "0 to 0.3 eV": 1.26, "0 to 1.5 eV": 1.1}, "shares_at_the_fermi_level_percent": {"Y 4d": 31, "Sc 3d": 30, "Fe 3d": 26, "the rest": 13}, "states_at_the_fermi_level_per_eV_per_atom_of_its_element": {"Y 4d": 1.55, "Sc 3d": 0.73, "Fe 3d": 1.27}}, "ground_state": {"method": "r²SCAN", "program": "our DFT code", "energy_above_hull_meV_per_atom": 152, "magnetic_order": "ferromagnetic"}, "notes_on_the_results": {"notes": ["Within 1.5 eV of the Fermi level the density of states, per eV and atom and averaged over about 0.1 eV, is highest (1.65) at −0.30 eV. Within 1.5 eV of the Fermi level it is lowest (0.85) at +1.20 eV."]}, "run_times": {"this_property": ["Our DFT code, r²SCAN single point with density of states (4 atoms, 605 k-points, 3,200-point k-mesh for the density of states, spin-polarised): 9 s on 16 vCPUs (AMD EPYC)."]}}